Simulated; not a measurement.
{"formula": "CeB2O4Cl", "space_group": "P-1", "property": "surface energy and band edges", "of": {"face": "(0 1 1)", "terminations": ["O, with BO at 0.64 Å beneath it as cut", "O, with BO at 0.65 Å beneath it as cut"]}, "method": {"name": "r²SCAN+U (U = 1 eV on Ce) on a slab, with HSE06 for the band edges that are marked so", "program": "dft", "known_error": "Magnets with a gap are untested, and on ten faces of other crystals ionisation energies were on average 0.8 eV too low in r²SCAN and 0.4 eV off in HSE06, and up to 1.7 and 1.1 too low. No slab in those tests had a U."}, "notes": ["The slab was started in the crystal's magnetic order, and no other was tried at the face.", "The band edges are the crystal's own, and leave out the face's states in the gap, which either side may hold.", "The moments are sizes, for each element's outermost atoms, however deep those lie. Each is within a sphere whose radius is about 0.4 of its atom's shortest bond, so a change in that bond at the face changes the value by that alone.", "The cut breaks 14.8 Ce–O (2.64 to 2.87 Å) and 4.9 B–Cl (2.83 Å) bonds per nm², for the two new faces together.", "The slab's two sides differ, so its energy and stress are their means, and any pair of numbers is in the order of the terminations.", "In the slab's middle, the orbitals that have a U started from the crystal's own filling. Near its faces they went on from a thinner slab's, which had started from that too. The free atoms were slightly shaken. The outer ions' other fillings weren't searched, and one may lie lower.", "The slab is bare and stoichiometric. A learned potential (PET-OMat) chose its cut and starting positions, from which r²SCAN+U relaxed it, with its middle held. A reconstruction may have been missed.", "The remaining notes are on the crystal's structure and ground state.", "In our tests on UO₂, CeO₂ and CeF₃, the gap in r²SCAN+U was about 1 to 3 eV too narrow (against the measured gaps in Chen and Kaltsoyannis, J. Phys. Chem. C 126, 11426, 2022; Lukens et al., Chemical Science, 2023; and Itoh et al., Journal of Luminescence, 2009).", "r²SCAN+U can choose the wrong magnetic order, or give one to a crystal that really has none."], "caution": "Some of these results are doubtful; see the notes after them.", "values": {"mean_surface_energy_J_per_m2": 0.49, "ionisation_energy_eV": [5.73, 5.86], "electron_affinity_eV": [3.78, 3.9], "ionisation_energy_hse06_eV": [7.03, 7.15], "electron_affinity_hse06_eV": [2.43, 2.56], "filled_surface_states_above_valence_top_eV": 0.54, "mean_tensile_surface_stress_averaged_over_directions_N_per_m": -0.4, "outer_atoms_move_out_from_slab_middle_A": [{"O": -0.2}, {"O": -0.18}], "moment_within_spheres_of_topmost_atoms_μB": [{"Ce": 0.93}, {"Ce": 0.93}], "their_moment_within_spheres_in_the_crystal_μB": [{"Ce": 0.95}, {"Ce": 0.95}]}, "structure": {"cell": {"a": 4.221, "b": 6.601, "c": 8.135, "alpha": 82.23, "beta": 89.12, "gamma": 72.21}, "sites": [["Ce", "2i", 0.2067, 0.0366, 0.2205], ["B", "2i", 0.1691, 0.348, 0.8529], ["B", "2i", 0.4336, 0.4396, 0.1932], ["O", "2i", 0.0956, 0.466, 0.1766], ["O", "2i", 0.1621, 0.1528, 0.9211], ["O", "2i", 0.3689, 0.7615, 0.792], ["O", "2i", 0.4815, 0.3722, 0.8185], ["Cl", "2i", 0.1471, 0.2013, 0.5436]], "relaxed_in": "r²SCAN+U (U = 1 eV on Ce)", "starting_structure": "a measured one from the Crystallography Open Database", "slab": {"atoms": 48, "thickness_A": 15.9, "surface_cell": {"a": 4.22, "b": 9.76, "gamma": 78.8}}}, "ground_state": {"method": "r²SCAN+U", "program": "dft", "energy_above_hull_meV_per_atom": 0, "magnetic_order": "ferromagnetic", "kind_of_order_is_decided_in_this_method": false}, "notes_on_the_results": {"notes": ["In HSE06 the crystal and the slab may have their open shells in different states, so its band edges are less sure.", "The surface stress isn't converged with thickness: a thinner slab gives 0.1 N/m.", "The remaining notes are on the crystal's structure and ground state.", "The magnetic order is undecided, since the lowest states are too close to rank with confidence.", "The gap depends on the order: in r²SCAN+U and on the same k-points, another state, with opposed spins and no net moment, has a gap that is 0.06 eV wider."]}, "run_times": {"this_property": ["The learned potential PET-OMat, first guess at the structure, which DFT may not use (16 atoms): 14 s on 4 vCPUs (AMD EPYC).", "The learned potential PET-OMat, screening and relaxations of candidate slabs, 3 runs (at most 96 atoms): from 2.5 min (1 face) to 16 min (17 faces) on 16 vCPUs (AMD EPYC), summing to 21 min.", "r²SCAN+U relaxation in a fixed cell, 9 runs (spin-polarised): from 1.9 min (16 atoms, 60 k-points, 7 steps) to 11 min (48 atoms, 8 k-points, cell with vacuum, 10 steps) on 16 vCPUs, summing to 56 min.", "r²SCAN+U single point, 12 runs (spin-polarised): from 14 s (16 atoms, 60 k-points) to 3.5 min (48 atoms, 15 k-points, cell with vacuum) on 16 vCPUs, summing to 18 min.", "r²SCAN+U single point with band energies, 3 runs (48 atoms, spin-polarised, cell with vacuum): from 5.3 min (15 k-points, bands at 26 k-points) to 6.8 min (15 k-points, bands at 35 k-points) on 16 vCPUs (AMD EPYC), summing to 18 min.", "r²SCAN+U single point with band energies (16 atoms, 40 k-points, bands at 1 k-point, spin-polarised): 60 s on 4 vCPUs (AMD EPYC).", "HSE06 single point with band energies (16 atoms, 40 k-points, bands at 2 k-points, spin-polarised): 7.0 min on 16 vCPUs (AMD EPYC).", "HSE06 single point, 3 runs (32 atoms, 6 k-points, spin-polarised, cell with vacuum): 24 to 38 min each on 16 vCPUs (AMD EPYC), summing to 88 min.", "HSE06 single point, with its SCF unconverged, 2 runs (32 atoms, 6 k-points, spin-polarised, cell with vacuum): 77 s to 3.8 min each on 16 vCPUs (AMD EPYC).", "Together these used 57 vCPU-hours.", "These runs were for 3 cuts of its faces together."]}}